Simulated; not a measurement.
{"formula": "BiGaHfO5", "space_group": "C2/c", "property": "elastic stiffness", "method": {"name": "r²SCAN, from the stresses under small strains with the atoms relaxed, at 0 K", "program": "dft", "known_error": "In our tests of r²SCAN on semiconductors and insulators without moments, the bulk modulus was typically 6% from the measured one (167 crystals), and the shear modulus 4%, mostly too high (57)."}, "notes": ["The values leave out spin–orbit coupling.", "The remaining notes are on the crystal's structure and ground state.", "With spin–orbit coupling a gap in r²SCAN is usually too narrow, so it needn't be nearer the real one than the gap without."], "caution": "Some of these results are doubtful; see the notes after them.", "structure": {"cell": {"a": 6.813, "b": 9.294, "c": 7.462, "beta": 113.07}, "sites": [["Bi", "4e", 0, 0.3276, 0.25], ["Ga", "4e", 0, 0.678, 0.25], ["Hf", "4a", 0, 0, 0], ["O", "4e", 0, 0.0882, 0.25], ["O", "8f", 0.1156, 0.2067, 0.6142], ["O", "8f", 0.1847, 0.4446, 0.9284]], "relaxed_in": "r²SCAN", "starting_structure": "a calculated one from the Alexandria database"}, "values": {"bulk_modulus_GPa": null, "shear_modulus_GPa": null, "young_modulus_GPa": null, "poisson_ratio": null, "elastically_stable": null, "elastic_constants_GPa": null, "density_g_per_cm3": 8.21}, "ground_state": {"method": "r²SCAN", "program": "dft", "energy_above_hull_meV_per_atom": 80, "magnetic_order": "none"}, "notes_on_the_results": {"notes": ["A strain of about 1% moves atoms by up to 0.49 Å, and that cell ends about 18 meV per atom below the relaxed crystal. So the crystal is unstable, or only a small barrier keeps it from a lower structure, and there are no reliable elastic constants. Atoms of the site Bi move furthest, one of them roughly along [10−1], under the strain ε₅ = +1.5%, ε₆ = −1.5% (x along a and y in the plane of a and b).", "A linear fit to the stresses all the same gives, in GPa, C₁₁ = 183, C₁₂ = 78.2, C₁₃ = 69.1, C₂₂ = 256, C₂₃ = 85.9, C₃₃ = 193, C₄₄ = −195, C₅₅ = 64.1, C₆₆ = −198, C₁₅ = 40.3, C₂₅ = 4.7, C₃₅ = −7.6, C₄₆ = 37.9 (atoms relaxed under strains of about 1%, x along a and y in the plane of a and b). By those the crystal would be mechanically unstable, but such a fit can't show that it is. These numbers may be far off, and don't count as results.", "That fit includes the lower structure's stress, so its numbers aren't this crystal's.", "The remaining notes are on the crystal's structure and ground state.", "Without spin–orbit coupling, a wide gap in r²SCAN of an oxide of Bi is typically within about 10% of the measured edge of absorption."]}, "run_times": {"this_property": ["r²SCAN relaxation in a fixed cell for the elastic constants, 8 runs (16 atoms, 100 k-points): from 18 s (6 steps) to 46 s (9 steps) on 16 vCPUs (AMD EPYC), summing to 3.9 min."]}}